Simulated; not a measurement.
{"formula": "Rb2Sn2(NH3)", "space_group": "P2_1/c", "property": "electric field gradients and quadrupole couplings", "method": {"name": "r²SCAN+rVV10", "program": "dft", "known_error": "In our tests on 74 crystals, 83 quadrupole couplings of various elements lay typically 10% from the measured ones, and within 25% four times in five, though small ones can be far off."}, "notes": ["The gradients are for atoms at rest. Vzz is the tensor's principal value of largest size. A coupling is the size of eQVzz/h, for the isotope's tabulated quadrupole moment Q (Stone, IAEA, INDC(NDS)-0833, 2021). A site's number counts its element's sites in the structure's order.", "Spin–orbit coupling is left out, which can move the gradients at and beside Sn. In our tests it moved some heavy elements' by next to nothing, and Bi's in Bi₂Se₃ by over half.", "Our tests had no ²H, and no ¹⁴N in a molecule. Where water or a CH₃, NH₃ or NH₄ group turns, a measured coupling is an average, and can be far smaller.", "The remaining notes are on the crystal's structure and ground state.", "The gap in r²SCAN+rVV10 is typically 20 to 30% too narrow, by our tests."], "caution": "Some of these results are doubtful; see the notes after them.", "values": {"sites": {"Rb1": {"Vzz_1e21_V_per_m2": -4.3, "asymmetry": 0.46, "isotope": "87Rb", "quadrupole_coupling_size_MHz": 13.9, "highest_NQR_line_MHz": 7.19}, "Rb2": {"Vzz_1e21_V_per_m2": -1.42, "asymmetry": 0.64, "isotope": "87Rb", "quadrupole_coupling_size_MHz": 4.6, "highest_NQR_line_MHz": 2.45}, "Rb3": {"Vzz_1e21_V_per_m2": 4.69, "asymmetry": 0.63, "isotope": "87Rb", "quadrupole_coupling_size_MHz": 15.1, "highest_NQR_line_MHz": 8.05}, "Rb4": {"Vzz_1e21_V_per_m2": -2.66, "asymmetry": 0.82, "isotope": "87Rb", "quadrupole_coupling_size_MHz": 8.58, "highest_NQR_line_MHz": 4.75}, "Sn1": {"Vzz_1e21_V_per_m2": -2.74, "asymmetry": 0.98}, "Sn2": {"Vzz_1e21_V_per_m2": -4.96, "asymmetry": 0.68}, "Sn3": {"Vzz_1e21_V_per_m2": 3.96, "asymmetry": 0.56}, "Sn4": {"Vzz_1e21_V_per_m2": 1.9, "asymmetry": 0.62}, "N1": {"Vzz_1e21_V_per_m2": -7.17, "asymmetry": 0.03, "Vzz_axis": "at 67° to the line to its nearest atom, an H", "isotope": "14N", "quadrupole_coupling_size_MHz": 3.55, "highest_NQR_line_MHz": 2.68}, "N2": {"Vzz_1e21_V_per_m2": -7.34, "asymmetry": 0.04, "Vzz_axis": "at 67° to the line to its nearest atom, an H", "isotope": "14N", "quadrupole_coupling_size_MHz": 3.63, "highest_NQR_line_MHz": 2.76}, "H1": {"Vzz_1e21_V_per_m2": 3.28, "asymmetry": 0.12, "isotope": "2H", "quadrupole_coupling_size_MHz": 0.226, "highest_NQR_line_MHz": 0.177}, "H2": {"Vzz_1e21_V_per_m2": 3.31, "asymmetry": 0.12, "isotope": "2H", "quadrupole_coupling_size_MHz": 0.229, "highest_NQR_line_MHz": 0.179}, "H3": {"Vzz_1e21_V_per_m2": 3.39, "asymmetry": 0.14, "isotope": "2H", "quadrupole_coupling_size_MHz": 0.234, "highest_NQR_line_MHz": 0.184}, "H4": {"Vzz_1e21_V_per_m2": 3.41, "asymmetry": 0.12, "isotope": "2H", "quadrupole_coupling_size_MHz": 0.236, "highest_NQR_line_MHz": 0.184}, "H5": {"Vzz_1e21_V_per_m2": 3.34, "asymmetry": 0.11, "isotope": "2H", "quadrupole_coupling_size_MHz": 0.231, "highest_NQR_line_MHz": 0.18}, "H6": {"Vzz_1e21_V_per_m2": 3.29, "asymmetry": 0.13, "isotope": "2H", "quadrupole_coupling_size_MHz": 0.228, "highest_NQR_line_MHz": 0.178}}}, "structure": {"cell": {"a": 13.245, "b": 9.344, "c": 13.112, "beta": 107.84}, "sites": [["Rb", "4e", 0.0347, 0.1965, 0.491], ["Rb", "4e", 0.0762, 0.5506, 0.3208], ["Rb", "4e", 0.3678, 0.2194, 0.5805], ["Rb", "4e", 0.4135, 0.7104, 0.5634], ["Sn", "4e", 0.1878, 0.5826, 0.8518], ["Sn", "4e", 0.1894, 0.5185, 0.6324], ["Sn", "4e", 0.217, 0.2139, 0.2899], ["Sn", "4e", 0.3855, -0.0004, 0.3149], ["N", "4e", 0.1733, 0.5649, 0.1345], ["N", "4e", 0.4232, 0.5737, 0.3545], ["H", "4e", 0.1945, 0.5659, 0.0655], ["H", "4e", 0.2004, 0.66, 0.1719], ["H", "4e", 0.2144, 0.0164, 0.6814], ["H", "4e", 0.3712, 0.0097, 0.8466], ["H", "4e", 0.3781, 0.6627, 0.3264], ["H", "4e", 0.4632, 0.5533, 0.3003]], "relaxed_in": "r²SCAN+rVV10", "starting_structure": "a calculated one from the Materials Project"}, "ground_state": {"method": "r²SCAN+rVV10", "program": "dft", "energy_above_hull_meV_per_atom": 0, "magnetic_order": "none"}, "notes_on_the_results": {"notes": ["By Löwdin's projections, N1's p orbital along the axis of Vzz holds 1.79 electrons, and the two across it 1.32 each on average; N2's p orbital along the axis of Vzz holds 1.79 electrons, and the two across it 1.32 each on average. These counts move charge from anions to cations, so they compare only between sites with like neighbours, and to about 0.03 electron. In our tests such counts followed large changes of a gradient, but not always those of about 10%.", "Where the asymmetry is near 1, Vzz's sign and axis say little."]}, "run_times": {"this_property": ["r²SCAN+rVV10 single point with electric field gradients (64 atoms, 24 k-points): 37 s on 16 vCPUs (AMD EPYC).", "r²SCAN+rVV10 single point (64 atoms, 24 k-points): 69 s on 16 vCPUs (AMD EPYC).", "Together these used 28 vCPU-minutes."]}}